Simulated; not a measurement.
{"formula": "MgAl2Te3Se", "space_group": "P1", "property": "piezoelectric response", "method": {"name": "r²SCAN+rVV10, from the Berry phases and stresses of strained cells, the Born charges and the vibrations at Γ, at 0 K, with the response to a field in r²SCAN", "program": "dft", "known_error": "In our tests of r²SCAN on three crystals like wurtzite, d₃₃ was 2 to 20% from the measured one, and a soft crystal's coefficients, or those whose electrons' and atoms' parts largely cancel, can be much further off."}, "notes": ["The coefficients are the independent ones of one domain, in Voigt's notation, with x along a and y in the plane of a and b. e is for a held strain, and d for a free crystal. Both change sign in the inverted crystal.", "The values leave out spin–orbit coupling.", "The remaining notes are on the crystal's structure and ground state.", "The gap in r²SCAN+rVV10 is typically 20 to 30% too narrow, by our tests.", "With spin–orbit coupling a gap in r²SCAN+rVV10 is usually too narrow, so it needn't be nearer the real one than the gap without."], "caution": "Some of these results are doubtful; see the notes after them.", "structure": {"cell": {"a": 6.065, "b": 6.126, "c": 7.12, "alpha": 115.15, "beta": 113.92, "gamma": 90.99}, "sites": [["Mg", "1a", 0, 0, 0], ["Al", "1a", 0.5259, 0.5261, 0.0039], ["Al", "1a", 0.7603, 0.286, 0.5198], ["Te", "1a", 0.1463, 0.1438, 0.7357], ["Te", "1a", 0.4037, 0.8854, 0.2825], ["Te", "1a", 0.9043, 0.4293, 0.2813], ["Se", "1a", 0.6249, 0.6222, 0.7473]], "relaxed_in": "r²SCAN+rVV10", "starting_structure": "a calculated one from the Open Quantum Materials Database"}, "values": {"largest_longitudinal_e_C_per_m2": 0.17, "largest_longitudinal_d_pC_per_N": 3.6, "largest_shear_d_pC_per_N": 7.1, "size_of_hydrostatic_d_pC_per_N": 0.3, "largest_longitudinal_g_mV_m_per_N": 49.2, "largest_thickness_coupling_k2_percent": 0.6, "largest_shear_thickness_coupling_k2_percent": 1.1, "largest_clamped_film_e31f_C_per_m2": 0.17, "largest_harvesting_figure_GPa": 0.36, "e_C_per_m2": {"e11": 0.0, "e12": -0.01, "e13": -0.01, "e14": -0.11, "e15": 0.01, "e16": 0.0, "e21": 0.0, "e22": 0.03, "e23": 0.02, "e24": -0.02, "e25": -0.11, "e26": 0.0, "e31": 0.01, "e32": -0.04, "e33": 0.0, "e34": 0.02, "e35": 0.01, "e36": -0.14}, "d_pC_per_N": {"d11": 0.3, "d12": 0.1, "d13": -0.3, "d14": -3.9, "d15": 0.2, "d16": 0.2, "d21": -1.0, "d22": 1.1, "d23": 0.2, "d24": -0.9, "d25": -4.3, "d26": 0.1, "d31": 1.2, "d32": -1.4, "d33": 0.2, "d34": 0.9, "d35": 0.7, "d36": -6.5}}, "ground_state": {"method": "r²SCAN+rVV10", "program": "dft", "energy_above_hull_meV_per_atom": 10, "magnetic_order": "none"}, "notes_on_the_results": {"notes": ["Elastic constants, with the atoms free and no field: C₁₁ = 49.2, C₁₂ = 21.8, C₁₃ = 29.0, C₂₂ = 48.2, C₂₃ = 28.7, C₃₃ = 47.7, C₄₄ = 27.5, C₅₅ = 27.6 and C₆₆ = 22.5 GPa, among others.", "The longitudinal e is largest in size along (x, y, z) = (−0.50, −0.63, 0.59), at −0.17 C/m². Of that, +0.47 comes from the electrons with the atoms held, and −0.64 from the atoms' shifts.", "A plate's most nearly longitudinal thickness vibration has a coupling k² of up to 0.6%, with the plate's normal along (x, y, z) = (−0.45, −0.68, 0.58). Along it, the static permittivity with the cell held is 8.3, and the stiffness against stretching is 66 GPa. A shear thickness vibration's k² is up to 1.1%, with the normal along (x, y, z) = (−0.69, −0.08, 0.72). Its motion is along (x, y, z) = (0.00, 1.00, 0.09), with an e of 0.14 C/m² in size and a stiffness at zero field of 25.0 GPa. The static permittivity along that normal is 8.4.", "In a film that its substrate holds in the plane, the transverse coefficient e₃₁,f, which is the charge on its faces for a stretch in the plane, is up to 0.17 C/m² in size, with the film's normal along (x, y, z) = (0.03, 0.00, 1.00). With that normal, e₃₁,f is −0.17 C/m² for a stretch along (x, y, z) = (0.64, 0.77, −0.02), against +0.13 for one across that. Of the −0.17, +0.42 comes from the electrons with the atoms held, and −0.59 from the atoms' shifts. The harvesting figure e₃₁,f²/ε is up to 0.36 GPa, with the normal along (x, y, z) = (0.03, 0.00, 1.00), where the film's relative permittivity is 8.6.", "In size, the largest longitudinal d is 3.6 pC/N, along (x, y, z) = (−0.45, −0.68, 0.57). The largest voltage coefficient g of a plate with electrodes on its faces, which is d over the free crystal's permittivity, both along its normal, is 49.2 mV m/N, along (x, y, z) = (−0.46, −0.69, 0.56). The largest shear coefficient of any cut is 7.1 pC/N in size, with the field along (x, y, z) = (0.02, 0.00, 1.00), and the shear in the plane normal to the field. The hydrostatic coefficient, which is the polarisation that an equal pressure on all sides gives, is 0.3 pC/N in size.", "The electrons' and the atoms' parts largely cancel, so e and the figures that follow from it are rough."]}, "run_times": {"this_property": ["r²SCAN+rVV10 finite-difference Γ-point phonons with their ground state (7 atoms, 96 k-points): 2.2 min on 16 vCPUs (AMD EPYC).", "r²SCAN DFPT permittivity and Born charges with their ground state (7 atoms, 96 k-points, further k-points of its own for the field's response): 24 s on 16 vCPUs (AMD EPYC).", "r²SCAN+rVV10 single point with Berry-phase polarisation, 13 runs (7 atoms, 4×4×4 k-mesh): 12 to 29 s each on 4 vCPUs, summing to 4.5 min.", "Together these used 59 vCPU-minutes."]}}